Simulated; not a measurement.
{"formula": "Pb2VO(PO4)2", "space_group": "P2_1/c", "property": "effective masses", "method": {"name": "r²SCAN+U without spin–orbit coupling or phonons, as the bare bands' conductivity masses, averaged over each edge's carriers at 300 K", "program": "The DFT code and BoltzTraP2 26.3.1"}, "notes": ["A carrier's mass is the harmonic mean over directions.", "The distance to the next band is the least at one k-point, among the states within 0.1 eV of the edge.", "Spin–orbit coupling on its heavy atoms can change the masses markedly.", "The moments are held in their order, which a real crystal may have lost at 300 K. Another order, even of nearly the same energy, can halve or double a heavy mass.", "Values are capped at 50 mₑ. A heavier mass is only rough, and the interpolation's noise can make it far too light.", "These masses can depend strongly on the U, and with the same U two codes differed by a quarter in one of our tests. Real carriers in such a crystal may hop as small polarons, which are left out.", "Coordinates of k are in the reciprocal axes of the conventional cell.", "The remaining notes are on the crystal's structure and ground state.", "r²SCAN+U can choose the wrong magnetic order, or give one to a crystal that really has none.", "A U can give moments to a compound with one d electron that really has none, as it does the metal SrVO₃, and VO₂, whose ions really pair."], "caution": "Some of these results are doubtful; see the notes after them.", "values": {"electron_mass_mₑ": 25, "electron_masses_by_direction_mₑ": {"along b": 9.0, "at 2° from c": "over 50", "at 2° from the normal to the bc plane": "over 50"}, "electron_density_of_states_mass_mₑ": 13, "effective_density_of_conduction_states_at_300_K_per_cm3": 1.1e+21, "conduction_bottom_at": "zone-boundary point k = (0, 0, 0.5)", "distance_to_the_next_conduction_band_of_its_spin_eV": 0.0, "hole_mass_mₑ": 19, "hole_masses_by_direction_mₑ": {"along b": 8.3, "along c": 29, "normal to the bc plane": "over 50"}, "hole_density_of_states_mass_mₑ": 11, "effective_density_of_valence_states_at_300_K_per_cm3": 8.6e+20, "valence_top_at": "zone-boundary point k = (0, 0, 0.5)", "distance_to_the_next_valence_band_of_its_spin_eV": 0.0}, "structure": {"cell": {"a": 9.872, "b": 9.061, "c": 8.774, "beta": 100.51}, "sites": [["Pb", "4e", 0.1396, 0.1926, 0.0205], ["Pb", "4e", 0.2158, 0.643, 0.8941], ["V", "4e", 0.437, 0.0009, 0.7425], ["P", "4e", 0.0756, 0.5468, 0.232], ["P", "4e", 0.4671, 0.2498, 0.4958], ["O", "4e", 0.0565, 0.0991, 0.3777], ["O", "4e", 0.0601, 0.1213, 0.7509], ["O", "4e", 0.0903, 0.6177, 0.3958], ["O", "4e", 0.2048, 0.5847, 0.164], ["O", "4e", 0.3703, 0.1518, 0.5731], ["O", "4e", 0.3712, 0.1493, 0.8839], ["O", "4e", 0.4008, 0.5347, 0.7239], ["O", "4e", 0.4289, 0.6617, 0.3885], ["O", "4e", 0.4384, 0.6505, 0.0807]], "relaxed_in": "r²SCAN+U (U = 1 eV on V)", "starting_structure": "a measured one from the Crystallography Open Database"}, "ground_state": {"method": "r²SCAN+U", "program": "dft", "energy_above_hull_meV_per_atom": 0, "magnetic_order": "antiferromagnetic", "kind_of_order_is_decided_in_this_method": false}, "notes_on_the_results": {"notes": ["Electrons, whose edge lies at the zone-boundary point k = (0, 0, 0.5): 8.99 mₑ along b, 140 at 2° from c and 740 at 2° from the normal to the bc plane, with a harmonic mean of 25.1. Their density-of-states mass, with all bands and valleys, is 12.7 mₑ. At the edge's own wavevector, the next band of its spin lies 0.09 eV higher. Among the states within 0.1 eV of the edge, that vertical distance falls to zero.", "Holes, whose edge lies at the zone-boundary point k = (0, 0, 0.5): 8.34 mₑ along b, 28.6 along c and 520 normal to the bc plane, with a harmonic mean of 19.1. Their density-of-states mass, with all bands and valleys, is 10.6 mₑ. At the edge's own wavevector, the next band of its spin lies 0.16 eV lower. Among the states within 0.1 eV of the edge, that vertical distance falls to zero.", "The gap of these bands, 2.24 eV, is well under HSE06's, 3.90, but HSE06 can overstate the gaps of such compounds, so either may be the nearer.", "The remaining notes are on the crystal's structure and ground state.", "The magnetic order is undecided, since the lowest states are too close to rank with confidence.", "The gap depends on the order: in r²SCAN+U and on the same k-points, another state, with a net moment of 1.0 μB per formula unit, has a gap that is 0.23 eV narrower."], "on_the_method": {"known_error": "We have no test on magnets or on bands as narrow as its electrons' and holes', whose masses depend strongly on the functional and the U, and whose real carriers often hop as small polarons."}}, "run_times": {"this_property": ["r²SCAN+U single point with band energies, 5 runs (56 atoms, 60 k-points, spin-polarised): from 1.9 min (bands at 26 k-points) to 13 min (bands at 320 k-points) on 16 vCPUs (AMD EPYC), summing to 34 min.", "BoltzTraP2, band interpolation and Boltzmann transport (56 atoms, 12 bands, 134 irreducible k-points): 4 s on 4 vCPUs (AMD EPYC).", "Together these used 9.1 vCPU-hours."]}}